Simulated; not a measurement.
{"formula": "Ba12Pd5Ag", "space_group": "C2/m", "property": "electric field gradients and quadrupole couplings", "method": {"name": "r²SCAN+rVV10", "program": "our DFT code", "known_error": "In our tests on 74 crystals, 83 quadrupole couplings of various elements lay typically 10% from the measured ones, and within 25% four times in five, though small ones can be far off."}, "notes": ["The gradients are for atoms at rest. Vzz is the tensor's principal value of largest size. A coupling is the size of eQVzz/h, for the isotope's tabulated quadrupole moment Q (Stone, IAEA, INDC(NDS)-0833, 2021). A site's number counts its element's sites in the structure's order."], "caution": "Some of these results are doubtful; see the notes after them.", "structure": {"cell": {"a": 7.968, "b": 13.81, "c": 15.253, "beta": 79.95}, "sites": [["Ba", "4i", 0.1118, 0, 0.6179], ["Ba", "4i", 0.2958, 0, 0.1134], ["Ba", "8j", 0.2046, 0.1665, 0.8865], ["Ba", "8j", 0.1347, 0.3257, 0.6179], ["Pd", "2a", 0, 0, 0], ["Pd", "4g", 0, 0.3332, 0], ["Pd", "4h", 0, 0.1666, 0.5], ["Ag", "2d", 0, 0.5, 0.5]], "relaxed_in": "r²SCAN+rVV10", "starting_structure": "a calculated one from the Alexandria database"}, "values": {"sites": {"Ba1": {"Vzz_1e21_V_per_m2": 1.05, "asymmetry": 0.15, "Vzz_axis": "at 80° to its shortest bond (to Pd)", "isotope": "137Ba", "quadrupole_coupling_size_MHz": 5.99, "highest_NQR_line_MHz": 3.01}, "Ba2": {"Vzz_1e21_V_per_m2": 1.03, "asymmetry": 0.32, "Vzz_axis": "along c", "isotope": "137Ba", "quadrupole_coupling_size_MHz": 5.87, "highest_NQR_line_MHz": 2.99}, "Ba3": {"Vzz_1e21_V_per_m2": 1.07, "asymmetry": 0.25, "Vzz_axis": "at 51° to its shortest bond (to Pd)", "isotope": "137Ba", "quadrupole_coupling_size_MHz": 6.13, "highest_NQR_line_MHz": 3.09}, "Ba4": {"Vzz_1e21_V_per_m2": 1.02, "asymmetry": 0.21, "Vzz_axis": "at 79° to its shortest bond (to Pd)", "isotope": "137Ba", "quadrupole_coupling_size_MHz": 5.84, "highest_NQR_line_MHz": 2.94}, "Pd1": {"Vzz_1e21_V_per_m2": -1.48, "asymmetry": 0.03, "isotope": "105Pd", "quadrupole_coupling_size_MHz": 23.7, "highest_NQR_line_MHz": 7.11}, "Pd2": {"Vzz_1e21_V_per_m2": -1.51, "asymmetry": 0.03, "isotope": "105Pd", "quadrupole_coupling_size_MHz": 24.0, "highest_NQR_line_MHz": 7.2}, "Pd3": {"Vzz_1e21_V_per_m2": 0.67, "asymmetry": 0.13, "isotope": "105Pd", "quadrupole_coupling_size_MHz": 10.7, "highest_NQR_line_MHz": 3.2}, "Ag": {"Vzz_1e21_V_per_m2": null}}}, "ground_state": {"method": "r²SCAN+rVV10", "program": "our DFT code", "energy_above_hull_meV_per_atom": 15, "magnetic_order": "none"}, "notes_on_the_results": {"notes": ["In 10²¹ V/m², Vzz comes out as −0.28 (asymmetry 0.16) at Ag. That isn't given as a value, since it changes much with the k-points.", "The gradient at Pd1, Pd2 and Pd3 is what is left of large parts that cancel. In our repeats of gradients over 0.3 × 10²¹ V/m² that passed our other checks, our DFT code's and VASP's sizes differed by over a quarter at 3 of 36 sites of Pd and 12 of 55 of Pt.", "At Pd1, Pd2 and Pd3, a coarser mesh of k-points may change the gradient by up to a quarter, or by 0.04 × 10²¹ V/m² where it is small."]}, "run_times": {"this_property": ["Our DFT code, r²SCAN+rVV10 single point with electric field gradients, 2 runs (18 atoms): 34 s (120 k-points) and 53 s (256 k-points) on 16 vCPUs (AMD EPYC)."]}}